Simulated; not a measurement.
{"material": "amorphous Zn₅₄In₄₆ oxide", "nominal_atomic_percent": {"In": 20.63, "O": 55.16, "Zn": 24.22}, "how_its_cells_were_made": "The learned potential PET-MAD-S 1.6 cooled 6 melts of about 97 atoms (starting temperature 2900 to 3100 K) at 63 to 610 K/ps, with its pressure corrected to DFT's, to 45% of their starting temperature, and then to 300 K in a few ps. VASP, in r²SCAN+rVV10 without spin, then relaxed each glass's atoms and volume at 0 K. Springs kept the hot anions from pairing. So fast a quench leaves more disorder than a real glass has, and the composition may really crystallise or unmix.", "cell": "Number 5 of 6. One cell's values scatter about the glass's.", "atoms_in_the_cell": {"In": 20, "O": 54, "Zn": 24}, "structure": {"method": "A learned potential's quench, last relaxed in r²SCAN+rVV10 by our DFT code.", "cubic_cell_side_angstrom": 10.855, "positions_angstrom": {"In": [[6.97, 6.86, 6.63], [2.69, 10.43, 3.76], [0.83, 2.97, 9.76], [2.1, 7.2, 5.42], [8.34, 6.42, 1.49], [6.77, 9.36, 8.75], [4.05, 3.24, 9.27], [5.86, 8.97, 1.31], [6.17, 0.93, 3.5], [1.45, 2.57, 4.64], [6.16, 6.41, 10.16], [9.45, 2.94, 2.11], [2.98, 7.63, 2.22], [0.57, 8.56, 0.76], [7.16, 3.89, 4.49], [3.63, 0.55, 0.84], [4.32, 5.04, 5.04], [9.81, 2.8, 7.09], [10.14, 5.18, 4.63], [6.41, 3.11, 1.06]], "O": [[4.84, 10.14, 10.26], [8.37, 2.87, 0.19], [0.65, 6.6, 4.06], [0.59, 6.79, 6.94], [5.7, 2.23, 10.12], [0.05, 9.44, 7.11], [3.63, 6.69, 3.91], [0.36, 3.74, 3.33], [0.36, 2.94, 0.88], [8.4, 5.97, 10.2], [3.92, 2.09, 7.56], [1.16, 0.56, 5.1], [6.36, 2.06, 5.3], [9.13, 0.89, 6.37], [4.58, 7.22, 0.85], [1.4, 8.98, 2.83], [7.04, 10.32, 2.37], [10.63, 8.57, 9.75], [6.53, 5.17, 0.96], [2.2, 4.41, 9.19], [4.49, 0.28, 4.66], [2.65, 7.35, 9.24], [8.92, 4.96, 2.79], [2.39, 1.37, 2.62], [6.84, 7.44, 2.57], [5.59, 7.53, 8.31], [3.42, 3.17, 4.62], [6.15, 5.09, 6.03], [8.22, 10.77, 9.2], [10.37, 4.19, 8.64], [6.2, 8.34, 5.41], [4.99, 1.77, 1.93], [9.27, 9.4, 4.26], [5.87, 10.66, 7.36], [3.08, 5.72, 6.56], [2.76, 1.75, 10.19], [7.13, 8.29, 10.59], [2.75, 10.15, 8.29], [4.66, 5.2, 9.46], [7.93, 2.78, 8.13], [3.16, 4.46, 1.36], [9.58, 8.22, 1.75], [0.66, 3.74, 6.16], [3.98, 9.65, 2.13], [1.49, 10.47, 0.42], [8.28, 8.04, 7.81], [8.94, 3.74, 5.41], [0.19, 1.33, 8.57], [8.74, 6.82, 5.29], [7.5, 2.5, 2.84], [10.01, 0.85, 2.68], [5.44, 4.4, 3.36], [2.91, 9.12, 5.54], [1.52, 6.65, 1.03]], "Zn": [[1.2, 5.01, 7.57], [9.02, 7.67, 9.58], [2.87, 5.74, 10.61], [9.75, 10.7, 8.04], [3.68, 8.84, 9.55], [0.77, 1.07, 1.59], [1.34, 4.55, 1.86], [1.52, 0.23, 9.44], [8.93, 10.1, 2.33], [7.23, 1.31, 6.89], [8.67, 4.14, 9.56], [7.64, 8.25, 4.16], [10.03, 0.26, 4.78], [4.38, 0.48, 8.5], [10.57, 8.16, 3.57], [7.54, 1.62, 9.67], [4.47, 1.92, 5.8], [1.72, 10.32, 6.64], [9.81, 7.97, 6.46], [5.39, 6.03, 2.34], [3.76, 3.15, 2.63], [4.91, 9.61, 5.85], [3.97, 6.39, 8.06], [1.01, 8.05, 8.38]]}}, "density": {"method": "The volume that VASP's r²SCAN+rVV10 gave after the learned potential's quench.", "known_error": "It was 4% from the measured density (root mean square) in 45 oxide glasses and dense films.", "g_per_cm3": 6.14}, "thermal_conductivity": {"method": "Calculated by the harmonic theory of Allen and Feldman, in r²SCAN+rVV10 without spin, by our plane-wave PAW DFT code. That relaxed the cell's atoms again at its volume, to 0.003 eV/Å, and found its force constants by perturbation theory, at 500 eV and Γ. They were interpolated to 4×4×4 wavevectors, with the long-ranged forces of the Born charges. A mode's diffusivity sums its couplings to the others by the heat flux, and we gave that sum's delta function a Gaussian's standard deviation of 0.94 meV, which is four spacings of the lower half of the modes. The modes have Bose–Einstein statistics, and the structure is frozen at every temperature. Anharmonicity, the long free paths of sound waves, any electrons' heat and a film's interfaces are left out.", "known_error": "It usually reads low, and it failed its check on films. For about 55 bulk oxide glasses at room temperature, it gave a median 0.8 of the measured value, and 0.65 to 1.1 for eight in ten. About a quarter of those were measured as diffusivities, which we multiplied by our own heat capacities. For 19 oxide and nitride films the median was 0.8 too, but that range was 0.5 to 1.6, and it predicted the changes between one laboratory's films no better than assuming none. In–Zn and In–Ga–Zn oxides read 0.45 to 0.75, and no oxide of Hf or Zr could be checked. Other temperatures are nearly unchecked, and the cold values can be much lower still, as Si₃N₄'s was at 100 K.", "at_300_k_w_per_m_k": 0.759, "along_x_y_and_z_at_300_k_w_per_m_k": [0.789, 0.754, 0.734], "by_temperature_w_per_m_k": {"100 K": 0.454, "150 K": 0.579, "200 K": 0.664, "250 K": 0.72, "300 K": 0.759, "400 K": 0.805, "500 K": 0.83, "600 K": 0.844}}, "dielectric_response": {"method": "Perturbation theory in r²SCAN+rVV10 by our DFT code, on a shifted 2×2×2 mesh, with the ions' part from the harmonic modes at Γ. One soft mode can dominate that part in a cell.", "known_error": "These weren't themselves checked against measurements. In 356 oxide cells both constants were a median 2% above those of a method in VASP, whose static constant erred by about 25% against measured oxides. That one was 1.6 to 1.8 times too high for five of nine films with much La or Zr, and only 0.4 to 0.6 of the four highest measured constants, those of Nb₂O₅, SrTa₂O₆, LaLuO₃ and a bismuth borate.", "electronic_dielectric_constant": 4.42, "static_dielectric_constant": 14.5, "mean_born_charges_e": {"In": 3.17, "O": -2.11, "Zn": 2.11}}, "notes_on_the_results": {"remarks": ["1 of the 6 melts showed Bragg peaks at first, and ended amorphous only when cooled again, faster."]}, "run_times": ["r²SCAN+rVV10 relaxation, perturbation theory with a field and Allen–Feldman sums in our DFT code (98 atoms): 660 s on 16 vCPUs (AMD EPYC)."]}